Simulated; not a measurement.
{"material": "amorphous SiO₂/largely crystalline HfO₂ with an oxide layer of 50% In and 50% Li, at 3.6×10¹⁴ cations/cm²", "family": "thinner and thicker dipole layers between amorphous silica and largely crystalline hafnia", "design": {"dopant": "Li", "codopant": "In", "share": 50, "cations": 4}, "added_cations_1e14_per_cm2": {"In": 1.81, "Li": 1.81}, "method": "Learned potentials made this structure. NEP89 quenched the two films, and PET-MAD relaxed them, and then, with every mass set to 25 u, melted the middle of the stack at 5000 K, held it at 3200 K for 4.5 ps, cooled it to 1400 K in 9 ps and then to 100 K, and relaxed it. r²SCAN at 500 eV (PAW, Γ point, dipole correction) then relaxed it for up to 12 steps, towards 0.12 eV/Å. Atoms tagged 0 stayed where the potentials put them, and those tagged 2 moved as one body. The undoped stacks' and crystalline oxides' values were calculated beforehand in the DFT code, with the same PAW files. A threshold shift is the vacuum step of a blank, which is the same stack with a layer of HfO₂, less this stack's. The blank's layer has as many cations as this one. What HSE06 adds to the blank is taken from a blank with eight. No cell was tested for whether bonds still join the silica to the hafnia.", "check_against_measurements": "At this dose the method failed its check. With La, Al and Y, mean shifts from the blank were 0.165 V off, where predicting no shift gives 0.166, though the three came out in the measured order. From the stack with no layer, which wasn't the check's zero, they were 0.05 V off. The measured values were interpolated or scaled from other doses, and the other elements and quantities are unchecked at this one. No measured shift was compared for In. No measured shift was compared for Li.", "limits": "There is no silicon channel, gate metal or fixed charge, and the layer was put at the interface by hand. The potentials have no explicit long-range electrostatics. PET-MAD's energies favour large dipoles more than r²SCAN's do, so it probably exaggerates differences between layers. The slab's free faces can set its gap. The melt's height is fixed by an assumed volume for each oxide, which the added thickness mostly repeats.", "note": "This is one small glass. Its step scatters from glass to glass by 0.6 to 1.2 V, depending on the layer, so only the mean of many is a prediction. A state's shares are as the DFT code divides it among the atoms, and another division would give other shares.", "zero_of_the_shifts": "The blank only adds HfO₂ to HfO₂, which should shift nothing, yet its vacuum step lies 0.21 ± 0.05 V from that of the stack with no layer, for an unknown cause. So the zero of these shifts is unsure by about that much, and those from the blank were mostly more negative than the measured ones.", "threshold_shift_of_all_cells_V": {"mean": -0.477, "standard_error": 0.083, "cells": 128, "mean_from_the_stack_with_no_layer": -0.264}, "r2SCAN": {"vacuum_step_hafnia_less_silica_eV": 0.659, "slab_gap_eV": 3.28, "highest_filled_state_shares": {"O": 0.95, "Si": 0.0, "Hf": 0.05, "Li": 0.0, "In": 0.0}, "lowest_empty_state_shares": {"O": 0.53, "Si": 0.07, "Hf": 0.06, "Li": 0.02, "In": 0.32}, "threshold_shift_V": -2.033, "largest_force_left_eV_per_angstrom": 0.08, "dopants": {"In": {"effective_coordination_number": 4.85, "oxygen_bond_angstrom": 2.137, "share_of_its_oxygens_on_Si": 0.1, "share_of_its_oxygens_on_Hf": 0.9}, "Li": {"effective_coordination_number": 2.6, "oxygen_bond_angstrom": 1.962, "share_of_its_oxygens_on_Si": 0.4, "share_of_its_oxygens_on_Hf": 0.6}}, "Si_O_Si_bridges": 42, "oxygens_on_one_Si": 12, "O_O_bonds": 0}, "structure_from_the_learned_potentials": {"cell_angstrom": [10.5, 10.5, 27.0], "elements": "O O O O Si O Si O O O O O Si O O Si Si Si O Si Si O O O Si O Si O O Si O O O Si O O O O O Si Si O O Si O O O O O Si Si O O O O O O Si Si O Si O O O Si Si O O Si O O Si O Hf Hf O O O O O O O O O O O O Hf O O Hf Hf O O O Hf Hf O O Hf O Hf Hf O Hf Hf Hf Hf O O Hf O Hf O O O O O O O O O O Hf O O O O Hf Hf Hf Hf O O O O Hf O Hf O O Hf O O Li In O In O O O Li", "tags": "01001111001000010100011011110001001000001110110010001011111100011010110121211222221112211222122211121112112111222212111121112122211212222221211111111111", "positions_angstrom": [[7.958, 3.794, 7.433], [6.058, 8.492, 9.874], [5.118, 6.359, 5.133], [9.864, 5.05, 5.882], [2.883, 9.717, 9.323], [0.59, 2.823, 9.426], [3.067, 4.663, 10.882], [6.302, 10.222, 11.777], [9.252, 0.925, 7.584], [0.346, 1.408, 5.451], [4.677, 4.682, 11.121], [6.62, 9.999, 7.447], [1.799, 3.466, 8.395], [5.679, 4.941, 7.222], [5.818, 0.955, 5.274], [6.645, 4.287, 16.246], [1.825, 1.175, 6.129], [6.066, 8.615, 11.537], [1.164, 7.209, 6.34], [4.845, 2.131, 5.825], [5.746, 4.946, 5.589], [6.588, 3.764, 9.461], [6.057, 2.347, 11.413], [1.703, 10.051, 6.134], [0.857, 1.339, 10.219], [4.844, 8.175, 12.485], [8.081, 6.298, 11.712], [7.178, 4.92, 11.658], [5.318, 7.782, 7.462], [0.31, 5.913, 6.914], [3.46, 8.271, 5.788], [2.401, 3.839, 12.065], [8.858, 8.914, 8.613], [5.643, 9.071, 8.396], [2.837, 8.758, 10.608], [2.117, 8.838, 8.213], [7.311, 4.863, 5.124], [4.976, 3.59, 5.073], [1.847, 2.175, 7.417], [2.095, 8.552, 6.615], [9.555, 7.515, 9.223], [10.371, 2.572, 16.295], [7.565, 0.722, 9.645], [9.296, 1.217, 5.955], [9.851, 0.061, 13.654], [2.979, 3.909, 9.384], [4.357, 10.012, 8.714], [9.771, 6.56, 7.939], [8.656, 6.59, 10.209], [6.4, 3.652, 7.906], [5.002, 7.804, 5.862], [8.697, 2.614, 5.379], [0.472, 7.754, 9.911], [8.28, 0.032, 5.405], [10.128, 0.344, 9.88], [8.362, 1.379, 11.984], [2.418, 6.152, 10.782], [8.882, 0.03, 8.914], [7.032, 1.035, 11.19], [1.079, 8.001, 12.367], [6.719, 10.214, 5.81], [3.318, 1.574, 5.551], [5.481, 2.404, 7.335], [0.96, 1.536, 11.774], [8.855, 1.3, 13.532], [8.514, 4.124, 5.936], [2.205, 0.653, 9.618], [6.064, 8.851, 5.185], [6.084, 3.934, 10.997], [7.295, 7.675, 12.05], [1.253, 4.799, 7.646], [1.709, 7.619, 10.968], [6.451, 2.495, 20.104], [6.448, 0.903, 16.139], [7.915, 2.493, 21.496], [10.426, 0.816, 18.268], [10.354, 4.256, 18.31], [1.198, 5.995, 20.107], [1.198, 9.5, 20.104], [1.2, 2.498, 20.113], [9.173, 9.508, 19.906], [3.962, 7.749, 21.863], [7.577, 1.176, 14.532], [9.172, 5.979, 12.85], [9.637, 2.789, 13.605], [6.768, 4.241, 21.926], [3.925, 9.51, 19.907], [9.181, 2.53, 17.824], [0.846, 7.492, 14.985], [3.96, 4.247, 21.873], [5.338, 7.744, 20.397], [7.92, 5.992, 21.495], [3.566, 0.965, 16.445], [1.523, 7.748, 21.916], [9.176, 2.496, 19.914], [5.332, 0.746, 20.396], [4.167, 5.946, 17.53], [4.993, 7.741, 18.302], [2.038, 6.051, 17.458], [0.082, 0.748, 20.398], [2.274, 9.603, 17.573], [4.253, 9.501, 17.613], [1.451, 7.877, 16.772], [6.773, 7.743, 21.922], [1.282, 4.268, 16.663], [1.41, 0.896, 16.642], [7.92, 9.497, 21.492], [4.006, 2.618, 17.66], [0.21, 9.719, 16.103], [5.289, 0.741, 18.191], [2.67, 5.995, 21.492], [6.447, 9.495, 20.107], [2.669, 2.497, 21.501], [9.208, 4.247, 21.87], [1.78, 1.624, 14.715], [1.516, 0.745, 21.925], [3.575, 7.72, 16.203], [3.343, 4.202, 16.474], [0.964, 4.396, 14.576], [5.751, 5.619, 16.275], [9.207, 0.745, 21.871], [5.457, 9.687, 15.799], [5.026, 4.266, 18.378], [9.418, 4.768, 14.397], [6.765, 0.746, 21.922], [9.862, 5.592, 16.165], [3.958, 0.748, 21.869], [1.519, 4.249, 21.927], [0.085, 7.748, 20.394], [0.772, 9.152, 13.957], [8.907, 6.144, 17.819], [0.084, 4.245, 20.402], [7.777, 4.216, 17.49], [9.175, 5.998, 19.91], [9.212, 7.749, 21.863], [3.927, 5.993, 19.91], [2.669, 9.5, 21.491], [3.925, 2.5, 19.915], [5.332, 4.242, 20.401], [8.014, 7.798, 17.41], [6.449, 5.991, 20.111], [1.219, 2.8, 13.312], [10.466, 7.66, 18.215], [7.992, 0.831, 17.328], [3.381, 0.789, 14.609], [9.184, 9.504, 17.696], [1.992, 2.564, 17.7], [4.309, 8.457, 14.411], [5.807, 2.827, 16.276], [7.578, 4.281, 14.918], [2.653, 9.665, 14.187], [9.188, 3.164, 8.946]]}, "structure_after_r2SCAN": {"cell_angstrom": [10.5, 10.5, 27.0], "elements": "O O O O Si O Si O O O O O Si O O Si Si Si O Si Si O O O Si O Si O O Si O O O Si O O O O O Si Si O O Si O O O O O Si Si O O O O O O Si Si O Si O O O Si Si O O Si O O Si O Hf Hf O O O O O O O O O O O O Hf O O Hf Hf O O O Hf Hf O O Hf O Hf Hf O Hf Hf Hf Hf O O Hf O Hf O O O O O O O O O O Hf O O O O Hf Hf Hf Hf O O O O Hf O Hf O O Hf O O Li In O In O O O Li", "tags": "01001111001000010100011011110001001000001110110010001011111100011010110121211222221112211222122211121112112111222212111121112122211212222221211111111111", "positions_angstrom": [[7.958, 3.794, 7.433], [6.12, 8.54, 9.864], [5.118, 6.359, 5.133], [9.864, 5.05, 5.882], [2.891, 9.714, 9.324], [0.614, 2.818, 9.434], [3.135, 4.692, 10.838], [6.468, 10.258, 11.788], [9.252, 0.925, 7.584], [0.346, 1.408, 5.451], [4.749, 4.731, 11.043], [6.62, 9.999, 7.447], [1.799, 3.466, 8.395], [5.679, 4.941, 7.222], [5.818, 0.955, 5.274], [6.981, 4.435, 16.272], [1.825, 1.175, 6.129], [6.19, 8.66, 11.528], [1.164, 7.209, 6.34], [4.845, 2.131, 5.825], [5.746, 4.946, 5.589], [6.629, 3.751, 9.455], [6.163, 2.389, 11.444], [1.703, 10.051, 6.134], [0.904, 1.337, 10.231], [4.973, 8.22, 12.469], [8.166, 6.317, 11.709], [7.235, 4.96, 11.66], [5.318, 7.782, 7.462], [0.31, 5.913, 6.914], [3.46, 8.271, 5.788], [2.532, 3.814, 12.004], [8.858, 8.914, 8.613], [5.643, 9.071, 8.396], [2.874, 8.744, 10.589], [2.117, 8.838, 8.213], [7.311, 4.863, 5.124], [4.976, 3.59, 5.073], [1.847, 2.175, 7.417], [2.095, 8.552, 6.615], [9.57, 7.517, 9.226], [10.715, 2.72, 16.257], [7.644, 0.78, 9.654], [9.296, 1.217, 5.955], [10.047, 0.175, 13.657], [3.004, 3.938, 9.34], [4.357, 10.012, 8.714], [9.771, 6.56, 7.939], [8.667, 6.57, 10.173], [6.4, 3.652, 7.906], [5.002, 7.804, 5.862], [8.697, 2.614, 5.379], [0.485, 7.745, 9.923], [8.28, 0.032, 5.405], [10.192, 0.325, 9.866], [8.52, 1.469, 11.956], [2.437, 6.162, 10.791], [8.923, 0.032, 8.925], [7.162, 1.093, 11.22], [1.133, 8.1, 12.372], [6.719, 10.214, 5.81], [3.318, 1.574, 5.551], [5.481, 2.404, 7.335], [1.072, 1.52, 11.777], [9.05, 1.409, 13.506], [8.514, 4.124, 5.936], [2.239, 0.662, 9.59], [6.064, 8.851, 5.185], [6.154, 3.967, 11.0], [7.426, 7.723, 12.03], [1.253, 4.799, 7.646], [1.73, 7.634, 10.988], [6.84, 2.651, 20.082], [6.742, 1.043, 16.165], [8.305, 2.649, 21.474], [10.794, 0.972, 18.241], [10.733, 4.405, 18.274], [1.587, 6.152, 20.085], [1.587, 9.656, 20.081], [1.59, 2.655, 20.091], [9.563, 9.665, 19.884], [4.351, 7.905, 21.84], [7.772, 1.322, 14.491], [9.318, 6.008, 12.778], [9.843, 2.89, 13.574], [7.157, 4.397, 21.904], [4.314, 9.666, 19.885], [9.549, 2.685, 17.808], [1.165, 7.636, 14.978], [4.349, 4.403, 21.851], [5.727, 7.9, 20.375], [8.31, 6.148, 21.473], [3.925, 1.132, 16.411], [1.912, 7.904, 21.893], [9.565, 2.652, 19.892], [5.721, 0.902, 20.374], [4.512, 6.097, 17.535], [5.364, 7.888, 18.281], [2.379, 6.188, 17.429], [0.471, 0.905, 20.376], [2.63, 9.751, 17.549], [4.606, 9.635, 17.619], [1.803, 8.018, 16.756], [7.162, 7.9, 21.9], [1.628, 4.413, 16.615], [1.772, 1.032, 16.639], [8.31, 9.653, 21.47], [4.353, 2.782, 17.644], [0.554, 9.869, 16.079], [5.66, 0.876, 18.159], [3.059, 6.152, 21.47], [6.837, 9.651, 20.085], [3.058, 2.653, 21.479], [9.597, 4.404, 21.848], [2.072, 1.652, 14.665], [1.905, 0.902, 21.903], [3.911, 7.847, 16.218], [3.691, 4.353, 16.444], [1.256, 4.458, 14.51], [6.098, 5.775, 16.271], [9.596, 0.901, 21.849], [5.78, 9.812, 15.775], [5.392, 4.419, 18.35], [9.714, 4.892, 14.383], [7.154, 0.902, 21.899], [10.197, 5.724, 16.127], [4.347, 0.905, 21.847], [1.909, 4.406, 21.905], [0.474, 7.905, 20.372], [1.042, 9.308, 13.972], [9.271, 6.283, 17.809], [0.473, 4.401, 20.379], [8.131, 4.367, 17.496], [9.564, 6.154, 19.888], [9.601, 7.906, 21.841], [4.317, 6.15, 19.888], [3.058, 9.656, 21.469], [4.314, 2.657, 19.893], [5.722, 4.398, 20.379], [8.395, 7.937, 17.389], [6.838, 6.148, 20.088], [1.402, 2.812, 13.313], [10.838, 7.811, 18.194], [8.35, 0.997, 17.275], [3.702, 0.874, 14.583], [9.533, 9.662, 17.68], [2.34, 2.718, 17.662], [4.618, 8.571, 14.431], [6.15, 2.98, 16.293], [7.901, 4.416, 14.934], [2.949, 9.744, 14.14], [9.152, 3.132, 9.037]]}, "run_times": ["melt and quench of 2 cells with the learned potential PET-MAD, 64 runs (152 atoms): 3,425 to 6,943 s each on 4 vCPUs (AMD EPYC, Intel Xeon).", "r²SCAN relaxation, 128 runs (152 atoms): 103 to 882 s each on 16 vCPUs (AMD EPYC, Intel Xeon).", "HSE06 single point, 4 runs (152 atoms): 341 to 690 s each on 16 vCPUs (AMD EPYC, Intel Xeon)."]}